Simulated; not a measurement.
{"material": "amorphous SiO₂/largely crystalline HfO₂ with an oxide layer of 50% La and 50% Pa", "family": "dipole layers between amorphous silica and largely crystalline hafnia", "design": {"dopant": "La", "codopant": "Pa", "share": 50}, "added_cations_1e14_per_cm2": {"La": 3.63, "Pa": 3.63}, "method": "Learned potentials made this structure. NEP89 quenched the two films, and PET-MAD relaxed them, and then, with every mass set to 25 u, melted the middle of the stack at 5000 K, held it at 3200 K for 4.5 ps, cooled it to 1400 K in 9 ps and then to 100 K, and relaxed it. r²SCAN at 500 eV (PAW, Γ point, dipole correction) then relaxed it for up to 12 steps, towards 0.12 eV/Å. Atoms tagged 0 stayed where the potentials put them, and those tagged 2 moved as one body. The undoped stacks' and crystalline oxides' values were calculated beforehand in the DFT code, with the same PAW files. A threshold shift is the vacuum step of a blank, which is the same stack with a layer of HfO₂, less this stack's.", "check_against_measurements": "This method missed its check: for six elements, differences between mean shifts were 0.32 V off, where 0.25 was allowed and predicting no change gives 0.44. That supports a large change's direction, and not its size. The other quantities are unchecked. No measured shift was compared for Pa.", "limits": "There is no silicon channel, gate metal or fixed charge, and the layer was put at the interface by hand. The potentials have no explicit long-range electrostatics. PET-MAD's energies favour large dipoles more than r²SCAN's do, so it probably exaggerates differences between layers. The slab's free faces can set its gap. The melt's height is fixed by an assumed volume for each oxide, which the added thickness mostly repeats.", "note": "This is one small glass. Its step scatters from glass to glass by 0.6 to 1.2 V, depending on the layer, so only the mean of many is a prediction. A state's shares are as the DFT code divides it among the atoms, and another division would give other shares.", "zero_of_the_shifts": "The blank only adds HfO₂ to HfO₂, which should shift nothing, yet its vacuum step lies 0.26 ± 0.05 V from that of the stack with no layer, for an unknown cause. So the zero of these shifts is unsure by about that much, and those from the blank were mostly more negative than the measured ones.", "threshold_shift_of_all_cells_V": {"mean": -0.387, "standard_error": 0.07, "cells": 128, "mean_from_the_stack_with_no_layer": -0.122}, "r2SCAN": {"vacuum_step_hafnia_less_silica_eV": -0.531, "slab_gap_eV": 2.435, "highest_filled_state_shares": {"Si": 0.0, "O": 0.95, "Hf": 0.04, "Pa": 0.0, "La": 0.0}, "lowest_empty_state_shares": {"Si": 0.0, "O": 0.09, "Hf": 0.0, "Pa": 0.9, "La": 0.0}, "threshold_shift_V": -1.382, "largest_force_left_eV_per_angstrom": 0.102, "dopants": {"La": {"effective_coordination_number": 5.59, "oxygen_bond_angstrom": 2.444, "share_of_its_oxygens_on_Si": 0.3, "share_of_its_oxygens_on_Hf": 0.74}, "Pa": {"effective_coordination_number": 4.78, "oxygen_bond_angstrom": 2.153, "share_of_its_oxygens_on_Si": 0.2, "share_of_its_oxygens_on_Hf": 0.8}}, "Si_O_Si_bridges": 41, "oxygens_on_one_Si": 14, "O_O_bonds": 0}, "structure_from_the_learned_potentials": {"cell_angstrom": [10.5, 10.5, 30.0], "elements": "Si Si O O O O Si Si O Si Si Si O O Si O O O O O Si Si Si O Si Si O O Si Si O Si O O O O O Si Si O O O O O O O O O O O Si O Si O O O Si O O O Si O O O O O O O O Si Si O O O O O O O O Hf Hf O Hf Hf O O Hf O O Hf Hf O O O Hf O O O O O O O Hf O O Hf Hf Hf Hf O O Hf Hf O O O Hf Hf O O O O O O Hf O O Hf Hf O O O O Hf O O Hf O O O Hf O Hf O O Pa O O La La O O O La Pa Pa O O O O O Pa O O La O O O", "tags": "010100010111011111010101011000001110111100011011101101011010000110011010122222112222222112211212121211111112222112212221112122121212211111221111111111111111111111111111", "positions_angstrom": [[0.085, 1.847, 6.447], [1.081, 8.174, 9.462], [5.733, 1.923, 9.11], [3.284, 1.083, 11.888], [9.48, 2.924, 5.816], [9.494, 8.159, 6.387], [8.336, 3.964, 6.443], [9.797, 1.336, 13.452], [6.788, 7.422, 6.157], [2.878, 2.536, 11.347], [6.906, 1.905, 10.235], [4.339, 9.047, 16.322], [6.843, 3.628, 5.868], [3.063, 5.931, 11.526], [4.524, 6.598, 11.228], [0.775, 4.742, 12.136], [8.521, 7.917, 11.311], [8.662, 0.135, 13.029], [8.656, 5.58, 6.339], [7.969, 5.116, 12.654], [0.212, 9.227, 6.738], [0.134, 3.423, 11.45], [4.4, 2.756, 8.715], [9.462, 1.731, 14.948], [8.275, 7.118, 6.819], [8.778, 7.052, 9.927], [1.631, 9.152, 10.621], [4.267, 8.167, 5.376], [3.259, 9.254, 6.126], [3.869, 7.798, 8.494], [1.657, 8.867, 6.015], [5.261, 3.991, 6.129], [9.655, 2.596, 12.444], [5.668, 5.473, 11.112], [8.831, 4.526, 15.21], [4.216, 2.88, 5.504], [5.196, 8.584, 17.597], [6.998, 0.321, 12.892], [7.69, 5.169, 14.263], [3.673, 3.171, 10.087], [1.594, 2.156, 5.898], [10.28, 0.24, 6.251], [2.362, 7.375, 8.922], [4.611, 7.633, 9.956], [1.321, 2.428, 10.984], [8.092, 7.309, 8.439], [8.357, 1.585, 9.57], [2.245, 5.68, 14.174], [9.877, 3.712, 10.072], [3.715, 9.208, 7.697], [7.168, 4.895, 11.255], [8.129, 5.604, 10.194], [5.203, 6.975, 6.055], [6.993, 3.327, 10.976], [8.313, 3.641, 8.023], [7.811, 6.805, 14.542], [5.012, 8.618, 13.538], [0.012, 2.103, 8.049], [10.407, 7.101, 9.795], [4.516, 6.73, 7.495], [3.172, 1.799, 6.175], [5.078, 5.465, 5.429], [3.427, 1.845, 7.786], [7.653, 9.334, 15.754], [3.054, 3.557, 12.645], [3.462, 0.288, 5.619], [4.916, 3.97, 7.742], [2.755, 8.663, 16.358], [6.614, 0.814, 11.402], [9.313, 2.744, 8.917], [2.294, 5.078, 12.713], [0.502, 9.185, 8.357], [7.078, 2.686, 16.588], [4.332, 4.283, 22.811], [1.856, 2.528, 24.569], [4.665, 6.033, 24.623], [9.914, 2.525, 24.624], [1.856, 6.03, 24.57], [0.936, 8.356, 18.974], [5.692, 4.294, 16.374], [3.222, 9.53, 23.096], [7.104, 9.531, 24.568], [5.81, 7.779, 24.198], [0.558, 4.275, 24.199], [4.332, 0.781, 22.812], [1.804, 7.78, 22.61], [0.557, 7.776, 24.197], [5.547, 9.515, 20.7], [9.166, 8.928, 17.927], [0.56, 0.776, 24.199], [8.473, 9.528, 23.096], [0.157, 10.494, 20.448], [0.526, 2.576, 20.424], [9.584, 0.777, 22.811], [5.504, 0.912, 20.16], [7.055, 7.776, 22.611], [6.232, 4.529, 14.471], [1.856, 9.528, 24.569], [4.24, 5.763, 16.579], [7.106, 6.031, 24.57], [0.906, 3.618, 16.658], [3.802, 1.135, 19.129], [4.374, 4.295, 20.234], [0.589, 8.454, 12.963], [4.868, 7.373, 12.579], [9.576, 7.575, 19.489], [2.244, 7.62, 20.258], [3.221, 6.032, 23.096], [5.807, 0.779, 24.198], [4.664, 9.529, 24.623], [7.102, 2.528, 24.568], [1.994, 0.872, 20.442], [5.265, 6.662, 18.191], [9.915, 6.026, 24.621], [1.804, 4.279, 22.613], [7.256, 7.499, 18.734], [8.471, 2.526, 23.097], [8.472, 6.027, 23.096], [4.662, 2.532, 24.624], [8.366, 2.433, 20.962], [2.225, 1.109, 15.882], [9.092, 3.277, 18.483], [9.582, 4.275, 22.812], [1.256, 1.016, 18.435], [3.222, 2.531, 23.096], [7.054, 0.778, 22.612], [2.808, 9.53, 20.914], [5.807, 4.28, 24.2], [1.961, 9.878, 12.367], [7.052, 4.28, 22.613], [3.02, 2.724, 21.05], [1.805, 0.781, 22.611], [9.583, 7.778, 22.809], [9.458, 3.114, 16.502], [0.584, 6.195, 20.303], [3.03, 5.744, 21.043], [6.742, 7.985, 20.625], [8.403, 6.311, 20.897], [4.333, 7.781, 22.81], [9.914, 9.526, 24.623], [8.274, 7.43, 16.768], [4.094, 3.053, 16.035], [1.357, 4.354, 20.593], [9.544, 6.355, 17.859], [3.701, 9.588, 13.374], [9.153, 8.139, 13.419], [3.305, 6.964, 18.734], [9.956, 8.023, 15.369], [2.102, 6.196, 16.456], [4.016, 1.54, 14.289], [6.938, 0.794, 18.809], [5.565, 6.136, 20.254], [5.383, 4.35, 18.482], [0.62, 9.748, 16.92], [7.127, 0.581, 16.536], [2.561, 2.385, 17.427], [4.818, 0.122, 16.102], [9.228, 1.039, 17.271], [6.426, 1.212, 14.09], [6.446, 9.298, 13.077], [8.444, 9.069, 20.749], [9.32, 1.224, 19.571], [0.745, 0.656, 13.26], [5.026, 8.207, 15.073], [7.607, 4.408, 19.891], [6.816, 5.929, 16.884], [2.621, 4.104, 18.964], [5.689, 2.871, 20.664]]}, "structure_after_r2SCAN": {"cell_angstrom": [10.5, 10.5, 30.0], "elements": "Si Si O O O O Si Si O Si Si Si O O Si O O O O O Si Si Si O Si Si O O Si Si O Si O O O O O Si Si O O O O O O O O O O O Si O Si O O O Si O O O Si O O O O O O O O Si Si O O O O O O O O Hf Hf O Hf Hf O O Hf O O Hf Hf O O O Hf O O O O O O O Hf O O Hf Hf Hf Hf O O Hf Hf O O O Hf Hf O O O O O O Hf O O Hf Hf O O O O Hf O O Hf O O O Hf O Hf O O Pa O O La La O O O La Pa Pa O O O O O Pa O O La O O O", "tags": "010100010111011111010101011000001110111100011011101101011010000110011010122222112222222112211212121211111112222112212221112122121212211111221111111111111111111111111111", "positions_angstrom": [[0.085, 1.847, 6.447], [1.082, 8.174, 9.46], [5.733, 1.923, 9.11], [3.244, 1.143, 11.874], [9.48, 2.924, 5.816], [9.494, 8.159, 6.387], [8.336, 3.964, 6.443], [9.792, 1.437, 13.428], [6.788, 7.422, 6.157], [2.853, 2.597, 11.324], [6.908, 1.926, 10.224], [4.279, 9.157, 16.238], [6.843, 3.628, 5.868], [3.068, 6.032, 11.54], [4.547, 6.632, 11.214], [0.776, 4.822, 12.072], [8.513, 7.956, 11.304], [8.639, 0.26, 12.994], [8.656, 5.58, 6.339], [7.915, 5.171, 12.62], [0.212, 9.227, 6.738], [0.129, 3.496, 11.412], [4.4, 2.756, 8.715], [9.45, 1.821, 14.926], [8.275, 7.118, 6.819], [8.776, 7.073, 9.932], [1.638, 9.167, 10.606], [4.267, 8.167, 5.376], [3.259, 9.254, 6.126], [3.869, 7.798, 8.494], [1.657, 8.867, 6.015], [5.261, 3.991, 6.129], [9.65, 2.695, 12.425], [5.637, 5.465, 11.028], [8.752, 4.634, 15.154], [4.216, 2.88, 5.504], [5.117, 8.728, 17.534], [6.971, 0.415, 12.886], [7.614, 5.283, 14.21], [3.673, 3.201, 10.073], [1.594, 2.156, 5.898], [10.28, 0.24, 6.251], [2.362, 7.375, 8.922], [4.618, 7.675, 9.949], [1.304, 2.487, 10.944], [8.092, 7.309, 8.439], [8.364, 1.588, 9.577], [2.198, 5.74, 14.15], [9.868, 3.754, 10.035], [3.715, 9.208, 7.697], [7.145, 4.921, 11.216], [8.133, 5.624, 10.182], [5.203, 6.975, 6.055], [7.005, 3.347, 10.957], [8.313, 3.641, 8.023], [7.776, 6.918, 14.48], [5.02, 8.654, 13.487], [0.012, 2.103, 8.049], [10.408, 7.109, 9.798], [4.516, 6.73, 7.495], [3.172, 1.799, 6.175], [5.078, 5.465, 5.429], [3.427, 1.845, 7.786], [7.648, 9.498, 15.633], [3.026, 3.627, 12.613], [3.462, 0.288, 5.619], [4.916, 3.97, 7.742], [2.687, 8.815, 16.25], [6.58, 0.851, 11.388], [9.313, 2.744, 8.917], [2.278, 5.152, 12.687], [0.502, 9.185, 8.357], [7.024, 2.805, 16.493], [4.228, 4.485, 22.731], [1.751, 2.73, 24.488], [4.56, 6.235, 24.542], [9.81, 2.727, 24.543], [1.752, 6.232, 24.489], [0.876, 8.521, 18.852], [5.615, 4.422, 16.318], [3.117, 9.732, 23.015], [7.0, 9.733, 24.487], [5.705, 7.981, 24.117], [0.454, 4.477, 24.118], [4.228, 0.983, 22.731], [1.7, 7.982, 22.53], [0.453, 7.978, 24.117], [5.458, 9.696, 20.65], [9.074, 9.101, 17.853], [0.456, 0.978, 24.118], [8.368, 9.73, 23.015], [0.092, 10.649, 20.34], [0.405, 2.744, 20.379], [9.48, 0.979, 22.73], [5.449, 1.096, 20.134], [6.95, 7.978, 22.53], [6.143, 4.69, 14.422], [1.751, 9.73, 24.488], [4.151, 5.878, 16.527], [7.002, 6.233, 24.49], [0.819, 3.754, 16.615], [3.727, 1.322, 19.118], [4.258, 4.468, 20.167], [0.518, 8.578, 12.944], [5.003, 7.377, 12.556], [9.502, 7.768, 19.425], [2.158, 7.802, 20.173], [3.117, 6.234, 23.016], [5.703, 0.981, 24.118], [4.559, 9.731, 24.542], [6.998, 2.73, 24.487], [1.912, 1.04, 20.385], [5.184, 6.806, 18.125], [9.811, 6.228, 24.54], [1.7, 4.481, 22.532], [7.17, 7.676, 18.644], [8.367, 2.728, 23.016], [8.368, 6.229, 23.015], [4.557, 2.734, 24.543], [8.244, 2.613, 20.888], [2.173, 1.257, 15.855], [9.015, 3.44, 18.446], [9.478, 4.477, 22.731], [1.17, 1.24, 18.369], [3.118, 2.733, 23.015], [6.95, 0.98, 22.531], [2.711, 9.706, 20.833], [5.702, 4.482, 24.119], [1.94, 9.937, 12.327], [6.948, 4.482, 22.532], [2.892, 2.948, 20.968], [1.7, 0.983, 22.53], [9.479, 7.98, 22.728], [9.374, 3.244, 16.457], [0.497, 6.394, 20.234], [2.924, 5.925, 20.958], [6.657, 8.173, 20.548], [8.307, 6.516, 20.809], [4.229, 7.983, 22.729], [9.81, 9.728, 24.542], [8.187, 7.575, 16.722], [4.059, 3.135, 15.993], [1.246, 4.529, 20.527], [9.473, 6.525, 17.796], [3.685, 9.58, 13.266], [9.089, 8.299, 13.421], [3.236, 7.135, 18.664], [9.911, 8.139, 15.328], [2.013, 6.372, 16.419], [3.939, 1.624, 14.253], [6.848, 0.976, 18.743], [5.481, 6.307, 20.171], [5.286, 4.484, 18.419], [0.54, 9.925, 16.854], [7.069, 0.707, 16.496], [2.499, 2.566, 17.387], [4.774, 0.218, 16.01], [9.122, 1.2, 17.25], [6.384, 1.314, 14.066], [6.444, 9.383, 13.068], [8.346, 9.271, 20.658], [9.251, 1.422, 19.538], [0.734, 0.741, 13.238], [4.992, 8.278, 15.032], [7.488, 4.587, 19.841], [6.745, 6.054, 16.83], [2.498, 4.29, 18.875], [5.578, 3.062, 20.624]]}, "run_times": ["melt and quench of 2 cells with the learned potential PET-MAD, 64 runs (168 atoms): 1,933 to 6,230 s each on 4 vCPUs (AMD EPYC, Intel Xeon).", "r²SCAN relaxation, 128 runs (168 atoms): 371 to 2,107 s each on 16 vCPUs (AMD EPYC, Intel Xeon).", "HSE06 single point, 4 runs (168 atoms): 621 to 896 s each on 16 vCPUs (AMD EPYC, Intel Xeon)."]}